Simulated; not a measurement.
{"formula": "C14H26Cl8Cu2N4O2", "space_group": "P-1", "property": "effective masses", "method": {"name": "r²SCAN+rVV10 without spin–orbit coupling or phonons, as the bare bands' conductivity masses, averaged over each edge's carriers at 300 K", "program": "The DFT code and BoltzTraP2 26.3.1"}, "notes": ["A carrier's mass is the harmonic mean over directions.", "The distance to the next band is the least at one k-point, among the states within 0.1 eV of the edge.", "The moments are held in their order, which a real crystal may have lost at 300 K. Another order, even of nearly the same energy, can halve or double a heavy mass.", "Values are capped at 50 mₑ. A heavier mass is only rough, and the interpolation's noise can make it far too light.", "Coordinates of k are in the reciprocal axes of the conventional cell.", "The remaining notes are on the crystal's structure and ground state.", "r²SCAN binds monovalent Cu in oxides too weakly against divalent Cu and the metal, by about 0.1 eV for each Cu atom in our test against measurement. So it makes Cu₂O unstable against CuO and Cu, though the real one is stable. r²SCAN binds monovalent Cu in halides too weakly against divalent Cu and the metal, by 0.3 to 0.5 eV for each Cu atom in our tests against measurement. So it makes the real CuCl, CuBr and CuI unstable, and halides with less Cu too stable.", "Without a U, the gap in r²SCAN+rVV10 of a compound with moments on an open d shell can be several times too narrow.", "r²SCAN+rVV10 can choose the wrong magnetic order, or give one to a crystal that really has none."], "caution": "Some of these results are doubtful; see the notes after them.", "structure": {"cell": {"a": 6.233, "b": 9.046, "c": 11.51, "alpha": 72.93, "beta": 88.43, "gamma": 79.61}, "sites": [["N", "2i", 0.1243, 0.2914, 0.0304], ["N", "2i", 0.2546, 0.8566, 0.5734], ["H", "2i", 0.0069, 0.0087, 0.6311], ["H", "2i", 0.0757, 0.6774, 0.5807], ["H", "2i", 0.0877, 0.8426, 1.003], ["H", "2i", 0.1473, 0.4403, 0.2605], ["H", "2i", 0.1697, 0.0998, 0.5127], ["H", "2i", 0.145, 0.7348, 0.319], ["H", "2i", 0.2069, 0.2872, 0.9522], ["H", "2i", 0.2868, 0.8471, 0.8116], ["H", "2i", 0.2845, 0.5914, 0.4167], ["H", "2i", 0.3204, 0.8446, 0.4927], ["H", "2i", 0.3295, 0.4291, 0.0663], ["H", "2i", 0.3349, 0.6146, 0.6546], ["H", "2i", 0.3808, 0.8782, 0.6205], ["Cu", "2i", 0.4512, 0.2443, 0.7041], ["C", "2i", 0.0444, 0.7842, 0.94], ["C", "2i", 0.0832, 0.0015, 0.5462], ["C", "2i", 0.0834, 0.7044, 0.7587], ["C", "2i", 0.0885, 0.3773, 0.2049], ["C", "2i", 0.1528, 0.7829, 0.8344], ["C", "2i", 0.1867, 0.7045, 0.6399], ["C", "2i", 0.1918, 0.3722, 0.0987], ["O", "2i", 0.2711, 0.7058, 0.3762], ["Cl", "2i", 0.1371, 0.1823, 0.791], ["Cl", "2i", 0.2915, 0.3591, 0.5019], ["Cl", "2i", 0.4091, 0.0209, 0.299], ["Cl", "2i", 0.4835, 0.6375, 0.1514]], "relaxed_in": "r²SCAN+rVV10", "starting_structure": "a measured one from the Crystallography Open Database"}, "values": {"electron_mass_mₑ": "over 50", "electron_masses_by_direction_mₑ": {"along a": "over 50", "at 18° from c": "over 50", "at 18° from the normal to the ac plane": "over 50"}, "electron_density_of_states_mass_mₑ": 18, "effective_density_of_conduction_states_at_300_K_per_cm3": 1.9e+21, "conduction_bottom_at": "zone-boundary point k = (0, 0.5, 0.5)", "distance_to_the_next_conduction_band_of_its_spin_eV": 1.34, "hole_mass_mₑ": "over 50", "hole_masses_by_direction_mₑ": {"at 2° from [1−10]": 20, "at 26° from [111]": "over 50", "at 16° from [11−1]": "over 50"}, "hole_density_of_states_mass_mₑ": 14, "effective_density_of_valence_states_at_300_K_per_cm3": 1.3e+21, "valence_top_at": "zone-boundary point k = (0, 0, 0.5)", "distance_to_the_next_valence_band_of_its_spin_eV": 0.2}, "ground_state": {"method": "r²SCAN+rVV10", "program": "dft", "energy_above_hull_meV_per_atom": 141, "magnetic_order": "antiferromagnetic", "kind_of_order_is_decided_in_this_method": false}, "notes_on_the_results": {"notes": ["The conduction band comes within 0.02 eV of its bottom at the zone-boundary point k = (0, 0, 0.5) too.", "Electrons, whose edge lies at the zone-boundary point k = (0, 0.5, 0.5): 67 mₑ along a, 310 at 18° from c and 660 at 18° from the normal to the ac plane, with a harmonic mean of 150. Their band comes within 0.02 eV of that edge at the zone-boundary point k = (0, 0, 0.5), where the gap counts as direct. Their density-of-states mass, with all bands and valleys, is 18.1 mₑ. At the edge's own wavevector, the next band of its spin lies 1.45 eV higher. Among the states within 0.1 eV of the edge, that vertical distance falls to about 1.34 eV.", "Holes, whose edge lies at the zone-boundary point k = (0, 0, 0.5): 19.5 mₑ at 2° from [1−10], 190 at 26° from [111] and 540 at 16° from [11−1], with a harmonic mean of 51. Their density-of-states mass, with all bands and valleys, is 13.8 mₑ. At the edge's own wavevector, the next band of its spin lies 0.26 eV lower. Among the states within 0.1 eV of the edge, that vertical distance falls to about 0.20 eV.", "The gap of these bands, 1.30 eV, is well under HSE06's, 3.31, but HSE06 can overstate the gaps of such compounds, so either may be the nearer.", "The remaining notes are on the crystal's structure and ground state.", "Its volume ends 5% smaller than in the measured structure from which it began. The calculation leaves out thermal and zero-point expansion.", "The magnetic order is undecided, since the lowest states are too close to rank with confidence.", "The gap depends on the order: in r²SCAN+rVV10 and on the same k-points, another state, with a net moment of 1.0 μB per formula unit, has a gap that is 0.06 eV narrower."], "on_the_method": {"known_error": "We have no test on magnets or on crystals of molecules or on bands as narrow as its electrons' and holes', whose masses depend strongly on the functional, and whose real carriers often hop as small polarons."}}, "run_times": {"this_property": ["r²SCAN+rVV10 single point with band energies, 4 runs (56 atoms, 72 k-points, spin-polarised): from 85 s (bands at 50 k-points) to 9.7 min (bands at 320 k-points) on 16 vCPUs, summing to 16 min.", "BoltzTraP2, band interpolation and Boltzmann transport (56 atoms, 10 bands, 50 irreducible k-points): 4 s on 4 vCPUs (AMD EPYC).", "Together these used 4.2 vCPU-hours."]}}